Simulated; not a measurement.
{"material": "amorphous SiO₂/largely crystalline HfO₂ with an oxide layer of 50% Gd and 50% Sm", "family": "dipole layers between amorphous silica and largely crystalline hafnia", "design": {"dopant": "Sm", "codopant": "Gd", "share": 50}, "added_cations_1e14_per_cm2": {"Gd": 3.63, "Sm": 3.63}, "method": "Learned potentials made this structure. NEP89 quenched the two films, and PET-MAD relaxed them, and then, with every mass set to 25 u, melted the middle of the stack at 5000 K, held it at 3200 K for 4.5 ps, cooled it to 1400 K in 9 ps and then to 100 K, and relaxed it. r²SCAN in VASP at 420 eV (PAW, Γ point, dipole correction) then relaxed it for up to 12 steps, towards 0.12 eV/Å. Atoms tagged 0 stayed where the potentials put them, and those tagged 2 moved as one body. A threshold shift is the vacuum step of a blank, which is the same stack with a layer of HfO₂, less this stack's. The learned potential is poor for open 4f shells, so it melted Y in place of Gd, and only the DFT relaxation tells the two apart. There Gd is trivalent, with its 4f electrons held in the core, so their levels are left out of the gap. The learned potential is poor for open 4f shells, so it melted Y in place of Sm, and only the DFT relaxation tells the two apart. There Sm is trivalent, with its 4f electrons held in the core, so their levels are left out of the gap. Our DFT code has no PAW file of Eu, Gd or Yb with 4f in the core, so VASP calculated these cells. The undoped ones are our DFT code's.", "check_against_measurements": "This method missed its check: for six elements, differences between mean shifts were 0.32 V off, where 0.25 was allowed and predicting no change gives 0.44. That supports a large change's direction, and not its size. The other quantities are unchecked. Measured with Gd alone, in other stacks: about −0.35 V from a cap of unknown dose, though +0.11 V without the gate's silicon overlayer (Caraveo-Frescas et al., Applied Physics Letters, 2012). No measured shift was compared for Sm.", "limits": "There is no silicon channel, gate metal or fixed charge, and the layer was put at the interface by hand. The potentials have no explicit long-range electrostatics. PET-MAD's energies favour large dipoles more than r²SCAN's do, so it probably exaggerates differences between layers. The slab's free faces can set its gap. The melt's height is fixed by an assumed volume for each oxide, which the added thickness mostly repeats.", "note": "This is one small glass. Its step scatters from glass to glass by 0.6 to 1.2 V, depending on the layer, so only the mean of many is a prediction. A state's shares are of its weight inside VASP's PAW spheres, and another division would give other shares.", "caution": "Some of these results are doubtful; see the notes after them.", "zero_of_the_shifts": "The blank only adds HfO₂ to HfO₂, which should shift nothing, yet its vacuum step lies 0.26 ± 0.05 V from that of the stack with no layer, for an unknown cause. So the zero of these shifts is unsure by about that much, and those from the blank were mostly more negative than the measured ones.", "threshold_shift_of_all_cells_V": {"mean": -0.564, "standard_error": 0.083, "cells": 127, "mean_from_the_stack_with_no_layer": -0.296}, "r2SCAN": {"vacuum_step_hafnia_less_silica_eV": 0.135, "slab_gap_eV": 3.884, "highest_filled_state_shares": {"O": 0.9, "Si": 0.0, "Hf": 0.08, "Sm": 0.01, "Gd": 0.01}, "lowest_empty_state_shares": {"O": 0.54, "Si": 0.33, "Hf": 0.05, "Sm": 0.02, "Gd": 0.05}, "threshold_shift_V": -1.55, "largest_force_left_eV_per_angstrom": 0.152, "dopants": {"Gd": {"effective_coordination_number": 4.21, "oxygen_bond_angstrom": 2.218, "share_of_its_oxygens_on_Si": 0.53, "share_of_its_oxygens_on_Hf": 0.35}, "Sm": {"effective_coordination_number": 5.69, "oxygen_bond_angstrom": 2.348, "share_of_its_oxygens_on_Si": 0.35, "share_of_its_oxygens_on_Hf": 0.6}}, "Si_O_Si_bridges": 42, "oxygens_on_one_Si": 12, "O_O_bonds": 0}, "structure_from_the_learned_potentials": {"cell_angstrom": [10.5, 10.5, 29.0], "elements": "O O O O O Si Si O Si Si Si O Si Si O O O Si O Si Si O O Si Si Si O O O O O Si O O O O O O O O Si O O O Si O O O O O O O O Si O O O Si Si O Si Si Si O Si O Si O O O O O Hf O O O Hf O Hf O O O O O O O Hf O O O Hf Hf O O O O Hf O O O O O O Hf Hf O Hf O Hf O O Hf O O Hf Hf O O Hf O Hf O Hf O Hf O Hf O O Hf O Hf O O Hf O O O O O O O Hf Hf O O Sm Gd O O O Sm O Gd Sm O Sm Gd O O O Gd O O", "tags": "10101100000011110010110100110001001100111010000101011100101101001011011021122222121211221221222121211111111222211122211221121112221212122121121111111111111111111111", "positions_angstrom": [[0.238, 6.606, 12.022], [6.463, 9.793, 5.098], [7.489, 5.358, 12.52], [7.145, 3.904, 5.479], [5.679, 6.933, 11.425], [9.428, 0.927, 8.882], [5.062, 9.721, 5.936], [4.737, 3.018, 6.022], [2.286, 0.317, 6.016], [1.471, 7.931, 7.285], [6.609, 5.971, 8.371], [3.157, 4.156, 7.752], [2.689, 0.6, 14.387], [0.398, 5.268, 11.199], [1.383, 8.36, 8.894], [3.92, 4.282, 15.104], [5.326, 6.929, 7.997], [5.747, 4.28, 6.214], [2.875, 7.756, 13.734], [3.699, 2.698, 7.212], [1.439, 9.658, 9.893], [4.718, 1.643, 10.97], [3.79, 0.089, 5.38], [5.521, 2.637, 12.033], [8.681, 3.822, 6.047], [6.807, 9.943, 8.365], [0.019, 0.056, 9.724], [4.695, 9.099, 12.056], [4.597, 8.189, 5.826], [6.177, 4.528, 7.765], [0.676, 4.201, 8.391], [3.658, 1.557, 9.761], [8.748, 3.639, 7.667], [8.982, 10.395, 5.159], [9.581, 1.566, 12.932], [7.038, 5.645, 9.858], [1.889, 9.407, 6.727], [8.011, 6.479, 7.651], [9.672, 2.374, 9.643], [7.829, 0.602, 8.97], [2.124, 4.146, 9.087], [4.516, 2.015, 8.431], [4.699, 2.558, 13.395], [9.978, 0.842, 7.375], [9.97, 1.032, 5.759], [5.452, 10.163, 7.475], [8.366, 7.775, 5.336], [2.441, 2.715, 9.896], [2.732, 6.909, 7.032], [1.337, 9.408, 11.454], [0.962, 0.732, 5.152], [5.408, 7.902, 14.454], [2.742, 0.19, 9.634], [4.211, 8.632, 13.584], [9.45, 2.54, 5.4], [2.49, 1.681, 6.889], [7.306, 8.865, 12.198], [7.912, 9.303, 5.677], [6.013, 8.54, 11.272], [6.298, 9.117, 9.726], [9.066, 6.73, 6.391], [6.401, 5.478, 11.337], [4.341, 6.862, 6.687], [4.889, 5.607, 5.782], [4.476, 2.782, 14.986], [9.337, 5.275, 5.709], [9.707, 3.876, 8.953], [5.844, 2.526, 15.826], [0.046, 7.358, 6.721], [1.855, 5.184, 10.323], [9.62, 4.987, 10.122], [7.828, 9.237, 7.311], [9.614, 9.391, 22.362], [9.028, 0.612, 17.747], [1.526, 10.172, 15.083], [0.227, 0.641, 22.082], [6.945, 7.641, 23.453], [5.794, 2.391, 23.892], [4.354, 2.389, 22.373], [2.986, 9.382, 23.835], [9.54, 9.4, 20.244], [0.542, 5.891, 23.898], [1.308, 5.13, 16.045], [5.794, 5.894, 23.892], [8.668, 7.826, 18.374], [6.735, 1.426, 18.542], [6.946, 4.142, 23.458], [2.985, 5.886, 23.846], [4.195, 9.418, 20.243], [0.227, 4.139, 22.086], [9.611, 2.391, 22.365], [7.438, 7.715, 19.867], [2.949, 0.639, 21.887], [5.474, 4.139, 22.076], [2.986, 2.382, 23.851], [3.264, 1.753, 15.395], [9.613, 5.891, 22.361], [3.338, 7.483, 17.365], [0.542, 2.388, 23.902], [9.518, 6.129, 20.287], [3.158, 0.616, 18.178], [6.817, 9.687, 19.79], [7.744, 0.443, 15.42], [8.505, 4.367, 19.644], [5.557, 5.237, 18.591], [5.345, 5.884, 16.695], [5.605, 7.912, 16.6], [5.476, 7.637, 22.067], [4.357, 5.887, 22.372], [2.952, 7.627, 21.886], [8.233, 2.395, 23.83], [3.374, 7.63, 19.573], [9.887, 4.599, 18.221], [1.29, 2.402, 19.821], [1.694, 7.636, 23.471], [1.692, 4.136, 23.478], [8.202, 4.141, 21.873], [9.322, 8.844, 14.126], [3.214, 5.49, 16.431], [8.202, 0.645, 21.873], [6.943, 0.642, 23.456], [4.142, 5.826, 20.216], [8.364, 0.581, 19.623], [8.233, 9.392, 23.823], [2.312, 0.81, 19.936], [9.01, 2.434, 20.206], [5.123, 0.309, 18.968], [2.95, 4.129, 21.894], [0.543, 9.389, 23.899], [4.359, 9.387, 22.364], [6.95, 5.71, 20.034], [1.694, 0.637, 23.474], [4.147, 1.887, 20.158], [0.23, 7.642, 22.077], [7.559, 1.956, 16.688], [5.794, 9.391, 23.885], [8.234, 5.895, 23.825], [5.661, 7.395, 18.727], [8.204, 7.639, 21.87], [1.754, 9.171, 19.426], [7.466, 7.894, 16.036], [5.472, 0.641, 22.07], [9.924, 4.752, 16.283], [0.102, 7.854, 19.201], [2.205, 1.206, 12.997], [5.063, 9.692, 17.285], [2.373, 9.472, 16.992], [2.164, 4.347, 19.772], [3.978, 10.073, 14.318], [1.649, 6.517, 19.449], [7.046, 2.21, 12.402], [8.764, 3.654, 13.337], [0.228, 3.928, 12.146], [0.86, 8.304, 13.208], [7.735, 7.237, 13.932], [9.033, 5.626, 14.746], [9.087, 9.282, 16.426], [8.019, 0.201, 13.317], [5.46, 4.152, 11.375], [7.134, 4.002, 18.156], [0.439, 8.4, 17.274], [0.738, 1.771, 11.686], [8.994, 3.076, 15.661], [3.591, 4.476, 18.072]]}, "structure_after_r2SCAN": {"cell_angstrom": [10.5, 10.5, 29.0], "elements": "O O O O O Si Si O Si Si Si O Si Si O O O Si O Si Si O O Si Si Si O O O O O Si O O O O O O O O Si O O O Si O O O O O O O O Si O O O Si Si O Si Si Si O Si O Si O O O O O Hf O O O Hf O Hf O O O O O O O Hf O O O Hf Hf O O O O Hf O O O O O O Hf Hf O Hf O Hf O O Hf O O Hf Hf O O Hf O Hf O Hf O Hf O Hf O O Hf O Hf O O Hf O O O O O O O Hf Hf O O Sm Gd O O O Sm O Gd Sm O Sm Gd O O O Gd O O", "tags": "10101100000011110010110100110001001100111010000101011100101101001011011021122222121211221221222121211111111222211122211221121112221212122121121111111111111111111111", "positions_angstrom": [[0.244, 6.684, 11.871], [6.463, 9.793, 5.098], [7.364, 5.441, 12.516], [7.145, 3.904, 5.479], [5.544, 7.0, 11.354], [9.428, 0.922, 8.881], [5.062, 9.721, 5.936], [4.737, 3.018, 6.022], [2.286, 0.317, 6.016], [1.471, 7.931, 7.285], [6.609, 5.971, 8.371], [3.157, 4.156, 7.752], [2.712, 0.903, 14.208], [0.456, 5.332, 11.094], [1.393, 8.366, 8.89], [4.217, 4.498, 14.772], [5.326, 6.929, 7.997], [5.747, 4.28, 6.214], [2.988, 7.841, 13.836], [3.699, 2.698, 7.212], [1.452, 9.662, 9.889], [4.742, 1.667, 10.931], [3.79, 0.089, 5.38], [5.591, 2.696, 11.911], [8.681, 3.822, 6.047], [6.807, 9.943, 8.365], [0.016, 0.041, 9.713], [4.661, 9.224, 12.006], [4.597, 8.189, 5.826], [6.177, 4.528, 7.765], [0.676, 4.201, 8.391], [3.657, 1.583, 9.761], [8.748, 3.639, 7.667], [8.982, 10.395, 5.159], [9.638, 1.643, 12.79], [7.001, 5.686, 9.872], [1.889, 9.407, 6.727], [8.011, 6.479, 7.651], [9.677, 2.375, 9.616], [7.832, 0.597, 8.965], [2.138, 4.182, 9.06], [4.516, 2.015, 8.431], [5.02, 2.463, 13.383], [9.978, 0.842, 7.375], [9.97, 1.032, 5.759], [5.452, 10.163, 7.475], [8.366, 7.775, 5.336], [2.462, 2.764, 9.868], [2.732, 6.909, 7.032], [1.405, 9.452, 11.456], [0.962, 0.732, 5.152], [5.521, 8.203, 14.369], [2.718, 0.233, 9.611], [4.245, 8.817, 13.563], [9.45, 2.54, 5.4], [2.49, 1.681, 6.889], [7.283, 8.913, 12.061], [7.912, 9.303, 5.677], [5.951, 8.591, 11.222], [6.238, 9.126, 9.672], [9.066, 6.73, 6.391], [6.287, 5.551, 11.33], [4.341, 6.862, 6.687], [4.889, 5.607, 5.782], [4.649, 2.952, 14.891], [9.337, 5.275, 5.709], [9.706, 3.882, 8.945], [5.942, 2.748, 15.841], [0.046, 7.358, 6.721], [1.9, 5.301, 10.213], [9.617, 5.021, 10.084], [7.828, 9.237, 7.311], [9.982, 9.704, 22.026], [9.296, 1.031, 17.47], [1.473, 10.561, 14.875], [0.595, 0.955, 21.746], [7.314, 7.954, 23.117], [6.162, 2.704, 23.556], [4.723, 2.702, 22.036], [3.354, 9.696, 23.498], [9.928, 9.756, 19.922], [0.91, 6.205, 23.562], [1.688, 5.407, 15.782], [6.163, 6.208, 23.556], [8.999, 8.137, 18.14], [7.052, 1.772, 18.398], [7.314, 4.455, 23.122], [3.353, 6.199, 23.51], [4.528, 9.729, 19.937], [0.596, 4.453, 21.749], [9.979, 2.705, 22.029], [7.733, 8.028, 19.588], [3.317, 0.953, 21.551], [5.843, 4.452, 21.74], [3.354, 2.695, 23.515], [3.32, 2.025, 15.242], [9.981, 6.205, 22.025], [3.716, 7.772, 17.086], [0.91, 2.702, 23.566], [9.909, 6.396, 19.973], [3.488, 0.987, 17.939], [7.157, 9.99, 19.51], [7.866, 0.812, 15.205], [8.861, 4.673, 19.336], [5.899, 5.526, 18.259], [5.725, 6.189, 16.38], [5.863, 8.269, 16.466], [5.844, 7.951, 21.731], [4.725, 6.201, 22.036], [3.32, 7.94, 21.55], [8.601, 2.708, 23.494], [3.703, 7.925, 19.301], [10.246, 4.892, 17.914], [1.591, 2.672, 19.527], [2.062, 7.95, 23.135], [2.061, 4.45, 23.142], [8.57, 4.454, 21.537], [9.415, 9.09, 13.85], [3.599, 5.823, 16.051], [8.57, 0.959, 21.537], [7.311, 0.955, 23.119], [4.507, 6.121, 19.89], [8.691, 0.899, 19.366], [8.601, 9.705, 23.487], [2.602, 1.089, 19.662], [9.359, 2.754, 19.893], [5.431, 0.668, 18.75], [3.318, 4.442, 21.558], [0.911, 9.702, 23.563], [4.727, 9.701, 22.028], [7.316, 6.011, 19.677], [2.063, 0.95, 23.137], [4.465, 2.244, 19.88], [0.598, 7.955, 21.741], [7.784, 2.298, 16.539], [6.163, 9.704, 23.549], [8.602, 6.208, 23.489], [5.972, 7.698, 18.473], [8.572, 7.952, 21.534], [2.1, 9.472, 19.128], [7.701, 8.275, 15.874], [5.841, 0.954, 21.734], [10.317, 4.954, 15.997], [0.439, 8.137, 18.925], [2.428, 1.477, 12.763], [5.374, 10.066, 17.07], [2.735, 9.817, 16.688], [2.518, 4.624, 19.43], [3.916, 10.251, 14.282], [2.007, 6.832, 19.146], [7.169, 2.351, 12.032], [8.855, 3.772, 13.174], [0.376, 3.983, 12.01], [0.9, 8.265, 13.194], [7.836, 7.391, 13.835], [9.425, 5.93, 14.542], [9.437, 9.66, 16.166], [7.988, 0.352, 13.131], [5.335, 4.227, 11.334], [7.484, 4.274, 17.84], [0.789, 8.62, 17.006], [0.788, 1.767, 11.545], [9.208, 3.354, 15.436], [3.954, 4.816, 17.7]]}, "notes_on_the_results": {"known_limit": "Where our DFT code holds a lanthanide's 4f shell in the core, it uses pslibrary's PAW files with an added f projector. That projector was set by agreement with VASP, so a repeat in VASP isn't wholly independent. "}, "run_times": ["melt and quench of 2 cells with the learned potential PET-MAD, 64 runs (164 atoms): 3,923 to 6,856 s each on 4 vCPUs (AMD EPYC).", "r²SCAN relaxation in VASP, 127 runs (164 atoms): 1,276 to 7,498 s each on 16 vCPUs (AMD EPYC, Intel Xeon).", "HSE06 single point in VASP, 4 runs (164 atoms): 1,474 to 2,266 s each on 16 vCPUs (AMD EPYC)."]}